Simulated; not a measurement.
{"formula": "Rb2BaPu3O12", "space_group": "R-3m", "property": "relaxed structure and formation energy", "method": {"name": "r²SCAN", "program": "dft", "known_error": "On compounds of Pa to Cm in our tests, with or without rVV10, it missed over 50 measured formation enthalpies by 0.07 to 0.08 eV per atom and 147 volumes by 2.2% on average."}, "notes": ["A learned potential took the relaxation's first steps, and DFT finished it. No distortion of lower symmetry was looked for, except any that an order of spins or orbitals brings, so the crystal may be unstable against one.", "The values with spin–orbit coupling rest on a further run, with no atom moved and the spins started along c. All the others leave it out. With Pa to Cm we haven't tested the coupling's effect on the formation energy against measurement, and it can differ much between functionals and between programs.", "The hull is built from a list of measured and predicted phases of these elements, in the same method. Most of those were relaxed by a learned potential and then loosely by DFT, which in a few left the potential's cell as it was.", "In our tests the cohesive energies of Th to Cm missed by up to 1 eV per atom.", "The density takes Pu's mass number as 244.", "A label such as O1 counts that element's sites, in the structure's order.", "The formation energy is relative to bcc Rb, bcc Ba, distorted δ-Pu (not its usual form, antiferromagnetic in r²SCAN, unlike the real metal) and O₂ molecules.", "Our list of phases has no other structure of this formula, so none was compared.", "A partly filled 5f shell has several states in r²SCAN, and a calculation can end in one that is up to 0.1 eV per atom above the lowest, with another gap and another ranking of the magnetic orders.", "The moments on plutonium are the spins alone, without the orbital moment, which opposes the spin and is usually as large or larger. The real moments on plutonium, and their order, may be quite different, or they may vanish.", "Plutonium has no stable isotope, so this crystal is radioactive.", "Its gap is called direct or indirect in the zone of the magnetic cell, which is twice as large as the crystal's primitive cell and folds its bands. r²SCAN puts the filled 5f levels of plutonium too high and the empty ones too low, so the real gap may be much wider than r²SCAN's, as it was by 1.5 to 2 eV in our tests of three dioxides.", "With spin–orbit coupling a gap in r²SCAN is usually too narrow, so it needn't be nearer the real one than the gap without.", "r²SCAN can choose the wrong magnetic order, or give one to a crystal that really has none."], "caution": "Some of these results are doubtful; see the notes after them.", "structure": {"cell": {"a": 8.005, "c": 17.246}, "sites": [["Rb", "6c", 0, 0, 0.3933], ["Ba", "3a", 0, 0, 0], ["Pu", "9d", 0.5, 0, 0.5], ["O", "18h", 0.1252, 0.8748, 0.1401], ["O", "18h", 0.1391, 0.8609, 0.7305]], "relaxed_in": "r²SCAN", "before_relaxation": {"source": "a calculated one from the Alexandria database", "space_group": "R-3m", "cell": {"a": 8.07, "c": 17.673}, "sites": [["Rb", "6c", 0, 0, 0.3895], ["Ba", "3a", 0, 0, 0], ["Pu", "9d", 0.5, 0, 0.5], ["O", "18h", 0.1245, 0.8755, 0.145], ["O", "18h", 0.1428, 0.8572, 0.7301]]}}, "values": {"formation_energy_eV_per_atom": -2.583, "energy_above_hull_meV_per_atom": 33, "cohesive_energy_eV_per_atom": 5.21, "band_gap_eV": 1.08, "gap_is_direct": false, "least_direct_gap_eV": 1.16, "density_g_per_cm3": 6.42, "volume_Å3_per_atom": 17.72, "magnetic_order": "antiferromagnetic", "kind_of_order_is_decided_in_this_method": false, "net_moment_μB_per_formula_unit": 0.0, "formation_energy_with_spin_orbit_eV_per_atom": -2.669, "band_gap_with_spin_orbit_eV": 0.76, "dimensions_of_bonding": 3, "is_polar": false, "nearest_neighbours_Å": {"Pu–O": 1.81, "Rb–O": 2.88, "Ba–O": 2.91}, "neighbours": {"Rb": "9 O (3 at 2.88, 3 at 3.20 and 3 at 3.69 Å) and 1 Rb at 3.68 Å [6 more O at 4.02 Å]", "Ba": "12 O (6 at 2.91 and 6 at 2.98 Å) [distorted BaO₁₂ icosahedron]", "Pu": "6 O (2 at 1.81 and 4 at 2.13 Å, the nearest two 180° apart) [PuO₆ octahedron, uneven bonds, angles 86 to 94°]", "O1": "2 Pu at 2.13 Å (139° apart), 1 Ba at 2.98 Å and 2 Rb at 3.20 and 3.69 Å", "O2": "1 Pu at 1.81 Å, 1 Rb at 2.88 Å and 1 Ba at 2.91 Å"}, "shortest_distances_of_other_pairs_Å": {"Ba–Pu": 3.69}, "lowest_mixture_of_other_formulas": [{"formula": "RbPuO4", "space_group": "P2_1/c", "share_of_atoms": 0.667, "formation_energy_eV_per_atom": -2.411, "structure_is_by_analogy": true}, {"formula": "BaPuO4", "space_group": "Pbcm", "share_of_atoms": 0.333, "formation_energy_eV_per_atom": -3.025, "structure_is_by_analogy": true}], "energy_above_that_mixture_meV_per_atom": 33}, "notes_on_the_results": {"notes": ["The lowest orders lie so close that the rougher and the final runs rank them differently, so the kind of order isn't decided.", "Through its 12 O, Ba shares faces with 6 Pu. Through its 6 O, Pu shares faces with 2 Ba, and corners with 4 Pu (Pu–O–Pu 139°). That count leaves out Rb.", "In its magnetic order, a distortion strains the crystal by up to 1.9% and shifts atoms by up to 0.10 Å, which is averaged out in the structure that is given. Before that averaging, 2/3 of Pu has 6 O (2 at 1.82, 2 at 2.06 and 2 at 2.13 Å) and 1/3 has 6 O (2 at 1.80 and 4 at 2.21 Å).", "Its band edges weren't searched for again with spin–orbit coupling, so its gap with that may be too wide."]}, "run_times": {"relaxation_and_ground_state": ["The learned potential PET-OMat, first guess at the structure, which DFT may not use (18 atoms): 6 s on 4 vCPUs (AMD EPYC).", "r²SCAN single point, 3 runs (18 atoms): from 26 s (4×4×4 k-mesh, light settings) to 45 s (4×4×4 k-mesh, spin-polarised, light settings) on 4 vCPUs (Intel Xeon), summing to 1.7 min.", "r²SCAN single point, 17 runs (spin-polarised): from 18 s to 2.6 min (both of those: 36 atoms, 32 k-points, light settings) on 16 vCPUs, summing to 19 min.", "r²SCAN relaxation, 3 runs (spin-polarised): from 2.0 min (18 atoms, 5×5×5 k-mesh, 9 steps) to 13 min (36 atoms, 36 k-points, 11 steps) on 16 vCPUs (Intel Xeon), summing to 24 min.", "r²SCAN single point with band energies, 3 runs (36 atoms, spin-polarised): from 49 s (12 k-points, bands at 13 k-points) to 4.0 min (60 k-points, bands at 69 k-points) on 16 vCPUs, summing to 7.0 min.", "r²SCAN+SOC single point with band energies (36 atoms, 12 k-points, bands at 13 k-points): 15 min on 16 vCPUs (Intel Xeon).", "Together these used 17 vCPU-hours."]}}